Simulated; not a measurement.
{"series": "Responses to fields and strains: ZnO with n Li on cation sites and n Al on cation sites, in a cell of 48 formula units, stress-free", "what_changes": "the number n", "about": "These values are gathered from the members' own records, and the series may have further members that aren't given here. A pair of members is compared in the methods that have both. The methods disagree on it if two put it in opposite orders, each by more than any stated margin, and it's otherwise too close to tell if one is within that margin. Signs are counted likewise. A percentage is null where the mean size is within the margin. Agreement between methods doesn't show that they're right.", "quantities": [{"quantity": "the wurtzite phase's static permittivity along c", "methods_and_checks": ["DFT, for one domain at 0 K, from structures that the learned potential PET-MAD proposed. Each functional has its own relaxations. Against measurements, the static permittivity of stress-free cells in r²SCAN+rVV10 had errors of +12 to +18% (2 values) in ZnO and its alloys."], "members": [{"member": "n = 0 (Zn48O48)", "r²SCAN+rVV10": 9.52, "r²SCAN": 9.65, "PBEsol": 10.86, "LDA": 10.11, "HSE06": 9.04}, {"member": "n = 2 (Zn44Li2Al2O48)", "r²SCAN+rVV10": 9.35, "r²SCAN": 9.49, "PBEsol": 10.49, "LDA": 9.8, "HSE06": 9.03}, {"member": "n = 4 (Zn40Li4Al4O48)", "r²SCAN+rVV10": 9.68, "r²SCAN": 9.88, "PBEsol": 10.74, "LDA": 10.05, "HSE06": 9.62}, {"member": "n = 8 (Zn32Li8Al8O48)", "r²SCAN+rVV10": 9.16, "r²SCAN": 9.31, "PBEsol": 10.03, "LDA": 9.45, "HSE06": 9.11}, {"member": "n = 12 (Zn24Li12Al12O48)", "r²SCAN+rVV10": 8.71, "r²SCAN": 8.8, "PBEsol": 9.45, "LDA": 8.99, "HSE06": 8.69}], "agreement": {"margin": 0.05, "all methods": {"on_each_member's_sign": {"agree": 5, "disagree": 0}, "on_each_pair's_order": {"agree": 6, "disagree": 3, "too_close_to_tell": 1}}, "r²SCAN against r²SCAN+rVV10": {"on_each_member's_sign": {"agree": 5, "disagree": 0}, "on_each_pair's_order": {"agree": 10, "disagree": 0}, "mean_difference": 0.142, "mean_absolute_difference_as_percent_of_the_mean_size": 1.5, "mean_absolute_difference_in_changes_between_members_as_percent_of_their_mean_size": 10.4}, "PBEsol against r²SCAN+rVV10": {"on_each_member's_sign": {"agree": 5, "disagree": 0}, "on_each_pair's_order": {"agree": 9, "disagree": 1}, "mean_difference": 1.03, "mean_absolute_difference_as_percent_of_the_mean_size": 11.1, "mean_absolute_difference_in_changes_between_members_as_percent_of_their_mean_size": 63.9}, "LDA against r²SCAN+rVV10": {"on_each_member's_sign": {"agree": 5, "disagree": 0}, "on_each_pair's_order": {"agree": 9, "disagree": 1}, "mean_difference": 0.396, "mean_absolute_difference_as_percent_of_the_mean_size": 4.3, "mean_absolute_difference_in_changes_between_members_as_percent_of_their_mean_size": 33.9}, "HSE06 against r²SCAN+rVV10": {"on_each_member's_sign": {"agree": 5, "disagree": 0}, "on_each_pair's_order": {"agree": 7, "disagree": 2, "too_close_to_tell": 1}, "mean_difference": -0.186, "mean_absolute_difference_as_percent_of_the_mean_size": 2.0, "mean_absolute_difference_in_changes_between_members_as_percent_of_their_mean_size": 51.7}}}, {"quantity": "the wurtzite phase's e33, in C/m²", "methods_and_checks": ["DFT, for one domain at 0 K, from structures that the learned potential PET-MAD proposed. Each functional has its own relaxations. Against measurements, the constants e of stress-free cells in r²SCAN+rVV10 had errors of +9 to +43% (3 values) in ZnO and its alloys."], "members": [{"member": "n = 0 (Zn48O48)", "r²SCAN+rVV10": 1.33, "r²SCAN": 1.26, "PBEsol": 1.25, "LDA": 1.32, "HSE06": 1.16}, {"member": "n = 2 (Zn44Li2Al2O48)", "r²SCAN+rVV10": 1.31, "r²SCAN": 1.24, "PBEsol": 1.22, "LDA": 1.3, "HSE06": 1.14}, {"member": "n = 4 (Zn40Li4Al4O48)", "r²SCAN+rVV10": 1.28, "r²SCAN": 1.18, "PBEsol": 1.17, "LDA": 1.27, "HSE06": 1.04}, {"member": "n = 8 (Zn32Li8Al8O48)", "r²SCAN+rVV10": 1.32, "r²SCAN": 1.22, "PBEsol": 1.23, "LDA": 1.35, "HSE06": 1.1}, {"member": "n = 12 (Zn24Li12Al12O48)", "r²SCAN+rVV10": 1.34, "r²SCAN": 1.27, "PBEsol": 1.29, "LDA": 1.38, "HSE06": 1.19}], "agreement": {"margin": 0.015, "all methods": {"on_each_member's_sign": {"agree": 5, "disagree": 0}, "on_each_pair's_order": {"agree": 7, "disagree": 2, "too_close_to_tell": 1}}, "r²SCAN against r²SCAN+rVV10": {"on_each_member's_sign": {"agree": 5, "disagree": 0}, "on_each_pair's_order": {"agree": 7, "disagree": 0, "too_close_to_tell": 3}, "mean_difference": -0.082, "mean_absolute_difference_as_percent_of_the_mean_size": 6.2, "mean_absolute_difference_in_changes_between_members_as_percent_of_their_mean_size": 64.3}, "PBEsol against r²SCAN+rVV10": {"on_each_member's_sign": {"agree": 5, "disagree": 0}, "on_each_pair's_order": {"agree": 7, "disagree": 0, "too_close_to_tell": 3}, "mean_difference": -0.084, "mean_absolute_difference_as_percent_of_the_mean_size": 6.4, "mean_absolute_difference_in_changes_between_members_as_percent_of_their_mean_size": 92.9}, "LDA against r²SCAN+rVV10": {"on_each_member's_sign": {"agree": 5, "disagree": 0}, "on_each_pair's_order": {"agree": 7, "disagree": 0, "too_close_to_tell": 3}, "mean_difference": 0.008, "mean_absolute_difference_as_percent_of_the_mean_size": 1.5, "mean_absolute_difference_in_changes_between_members_as_percent_of_their_mean_size": 100.0}, "HSE06 against r²SCAN+rVV10": {"on_each_member's_sign": {"agree": 5, "disagree": 0}, "on_each_pair's_order": {"agree": 7, "disagree": 0, "too_close_to_tell": 3}, "mean_difference": -0.19, "mean_absolute_difference_as_percent_of_the_mean_size": 14.4, "mean_absolute_difference_in_changes_between_members_as_percent_of_their_mean_size": 164.3}}}, {"quantity": "the wurtzite phase's d33 with its plane clamped, in pm/V", "methods_and_checks": ["DFT, for one domain at 0 K, from structures that the learned potential PET-MAD proposed. Each functional has its own relaxations. Against measurements, the constants d of stress-free cells in r²SCAN+rVV10 had errors of +71 to +122% (2 values) in ZnO and its alloys."], "members": [{"member": "n = 0 (Zn48O48)", "r²SCAN+rVV10": 5.95, "r²SCAN": 5.71, "PBEsol": 5.75, "LDA": 5.51, "HSE06": 5.3}, {"member": "n = 2 (Zn44Li2Al2O48)", "r²SCAN+rVV10": 6.11, "r²SCAN": 5.84, "PBEsol": 5.89, "LDA": 5.69, "HSE06": 5.43}, {"member": "n = 4 (Zn40Li4Al4O48)", "r²SCAN+rVV10": 6.6, "r²SCAN": 6.16, "PBEsol": 6.25, "LDA": 6.17, "HSE06": 5.52}, {"member": "n = 8 (Zn32Li8Al8O48)", "r²SCAN+rVV10": 7.28, "r²SCAN": 6.83, "PBEsol": 7.15, "LDA": 7.15, "HSE06": 6.33}, {"member": "n = 12 (Zn24Li12Al12O48)", "r²SCAN+rVV10": 7.47, "r²SCAN": 7.11, "PBEsol": 7.57, "LDA": 7.5, "HSE06": 6.8}], "agreement": {"margin": 0.05, "all methods": {"on_each_member's_sign": {"agree": 5, "disagree": 0}, "on_each_pair's_order": {"agree": 10, "disagree": 0}}, "r²SCAN against r²SCAN+rVV10": {"on_each_member's_sign": {"agree": 5, "disagree": 0}, "on_each_pair's_order": {"agree": 10, "disagree": 0}, "mean_difference": -0.352, "mean_absolute_difference_as_percent_of_the_mean_size": 5.3, "mean_absolute_difference_in_changes_between_members_as_percent_of_their_mean_size": 14.0}, "PBEsol against r²SCAN+rVV10": {"on_each_member's_sign": {"agree": 5, "disagree": 0}, "on_each_pair's_order": {"agree": 10, "disagree": 0}, "mean_difference": -0.16, "mean_absolute_difference_as_percent_of_the_mean_size": 3.0, "mean_absolute_difference_in_changes_between_members_as_percent_of_their_mean_size": 23.5}, "LDA against r²SCAN+rVV10": {"on_each_member's_sign": {"agree": 5, "disagree": 0}, "on_each_pair's_order": {"agree": 10, "disagree": 0}, "mean_difference": -0.278, "mean_absolute_difference_as_percent_of_the_mean_size": 4.3, "mean_absolute_difference_in_changes_between_members_as_percent_of_their_mean_size": 29.5}, "HSE06 against r²SCAN+rVV10": {"on_each_member's_sign": {"agree": 5, "disagree": 0}, "on_each_pair's_order": {"agree": 10, "disagree": 0}, "mean_difference": -0.806, "mean_absolute_difference_as_percent_of_the_mean_size": 12.1, "mean_absolute_difference_in_changes_between_members_as_percent_of_their_mean_size": 27.1}}}, {"quantity": "the wurtzite phase's thickness coupling kt², in %", "methods_and_checks": ["DFT, for one domain at 0 K, from structures that the learned potential PET-MAD proposed. Each functional has its own relaxations. This quantity wasn't checked against measurements in ZnO."], "members": [{"member": "n = 0 (Zn48O48)", "r²SCAN+rVV10": 8.6, "r²SCAN": 7.8, "PBEsol": 6.9, "LDA": 7.5, "HSE06": 7.1}, {"member": "n = 2 (Zn44Li2Al2O48)", "r²SCAN+rVV10": 8.8, "r²SCAN": 7.9, "PBEsol": 7.2, "LDA": 7.8, "HSE06": 7.2}, {"member": "n = 4 (Zn40Li4Al4O48)", "r²SCAN+rVV10": 9.0, "r²SCAN": 7.7, "PBEsol": 7.2, "LDA": 8.1, "HSE06": 6.3}, {"member": "n = 8 (Zn32Li8Al8O48)", "r²SCAN+rVV10": 10.6, "r²SCAN": 9.2, "PBEsol": 9.0, "LDA": 10.4, "HSE06": 7.9}, {"member": "n = 12 (Zn24Li12Al12O48)", "r²SCAN+rVV10": 11.5, "r²SCAN": 10.4, "PBEsol": 10.4, "LDA": 11.5, "HSE06": 9.5}], "agreement": {"margin": 0.15, "all methods": {"on_each_member's_sign": {"agree": 5, "disagree": 0}, "on_each_pair's_order": {"agree": 7, "disagree": 2, "too_close_to_tell": 1}}, "r²SCAN against r²SCAN+rVV10": {"on_each_member's_sign": {"agree": 5, "disagree": 0}, "on_each_pair's_order": {"agree": 7, "disagree": 1, "too_close_to_tell": 2}, "mean_difference": -1.1, "mean_absolute_difference_as_percent_of_the_mean_size": 11.3, "mean_absolute_difference_in_changes_between_members_as_percent_of_their_mean_size": 21.1}, "PBEsol against r²SCAN+rVV10": {"on_each_member's_sign": {"agree": 5, "disagree": 0}, "on_each_pair's_order": {"agree": 9, "disagree": 0, "too_close_to_tell": 1}, "mean_difference": -1.56, "mean_absolute_difference_as_percent_of_the_mean_size": 16.1, "mean_absolute_difference_in_changes_between_members_as_percent_of_their_mean_size": 19.7}, "LDA against r²SCAN+rVV10": {"on_each_member's_sign": {"agree": 5, "disagree": 0}, "on_each_pair's_order": {"agree": 10, "disagree": 0}, "mean_difference": -0.64, "mean_absolute_difference_as_percent_of_the_mean_size": 6.6, "mean_absolute_difference_in_changes_between_members_as_percent_of_their_mean_size": 39.5}, "HSE06 against r²SCAN+rVV10": {"on_each_member's_sign": {"agree": 5, "disagree": 0}, "on_each_pair's_order": {"agree": 7, "disagree": 2, "too_close_to_tell": 1}, "mean_difference": -2.1, "mean_absolute_difference_as_percent_of_the_mean_size": 21.6, "mean_absolute_difference_in_changes_between_members_as_percent_of_their_mean_size": 46.1}}}, {"quantity": "the wurtzite phase's C33, in GPa", "methods_and_checks": ["DFT, for one domain at 0 K, from structures that the learned potential PET-MAD proposed. Each functional has its own relaxations. Against measurements, the stiffness of stress-free cells in r²SCAN+rVV10 had errors of −19 to +14% (5 values) in ZnO and its alloys."], "members": [{"member": "n = 0 (Zn48O48)", "r²SCAN+rVV10": 223.0, "r²SCAN": 221.0, "PBEsol": 217.0, "LDA": 239.0, "HSE06": 219.0}, {"member": "n = 2 (Zn44Li2Al2O48)", "r²SCAN+rVV10": 214.0, "r²SCAN": 213.0, "PBEsol": 208.0, "LDA": 228.0, "HSE06": 210.0}, {"member": "n = 4 (Zn40Li4Al4O48)", "r²SCAN+rVV10": 194.0, "r²SCAN": 192.0, "PBEsol": 188.0, "LDA": 206.0, "HSE06": 188.0}, {"member": "n = 8 (Zn32Li8Al8O48)", "r²SCAN+rVV10": 181.0, "r²SCAN": 179.0, "PBEsol": 173.0, "LDA": 189.0, "HSE06": 174.0}, {"member": "n = 12 (Zn24Li12Al12O48)", "r²SCAN+rVV10": 180.0, "r²SCAN": 178.0, "PBEsol": 170.0, "LDA": 185.0, "HSE06": 175.0}], "agreement": {"margin": 1.5, "all methods": {"on_each_member's_sign": {"agree": 5, "disagree": 0}, "on_each_pair's_order": {"agree": 9, "disagree": 0, "too_close_to_tell": 1}}, "r²SCAN against r²SCAN+rVV10": {"on_each_member's_sign": {"agree": 5, "disagree": 0}, "on_each_pair's_order": {"agree": 9, "disagree": 0, "too_close_to_tell": 1}, "mean_difference": -1.8, "mean_absolute_difference_as_percent_of_the_mean_size": 0.9, "mean_absolute_difference_in_changes_between_members_as_percent_of_their_mean_size": 1.7}, "PBEsol against r²SCAN+rVV10": {"on_each_member's_sign": {"agree": 5, "disagree": 0}, "on_each_pair's_order": {"agree": 9, "disagree": 0, "too_close_to_tell": 1}, "mean_difference": -7.2, "mean_absolute_difference_as_percent_of_the_mean_size": 3.6, "mean_absolute_difference_in_changes_between_members_as_percent_of_their_mean_size": 8.4}, "LDA against r²SCAN+rVV10": {"on_each_member's_sign": {"agree": 5, "disagree": 0}, "on_each_pair's_order": {"agree": 9, "disagree": 0, "too_close_to_tell": 1}, "mean_difference": 11.0, "mean_absolute_difference_as_percent_of_the_mean_size": 5.5, "mean_absolute_difference_in_changes_between_members_as_percent_of_their_mean_size": 23.5}, "HSE06 against r²SCAN+rVV10": {"on_each_member's_sign": {"agree": 5, "disagree": 0}, "on_each_pair's_order": {"agree": 9, "disagree": 0, "too_close_to_tell": 1}, "mean_difference": -5.2, "mean_absolute_difference_as_percent_of_the_mean_size": 2.6, "mean_absolute_difference_in_changes_between_members_as_percent_of_their_mean_size": 6.7}}}]}